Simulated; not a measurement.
{"formula": "Cu2MgSiS4", "space_group": "I-42m", "property": "point defect", "of": {"defect": "Si on Mg's site"}, "method": {"name": "r²SCAN supercell at one k-point, searched from several starting structures in PBEsol, corrected for its size, and set against HSE06's band edges", "program": "VASP 6.6.1, with our DFT code for the band edges and the permittivity, and pydefect 0.10.1 for the correction"}, "notes": ["The remaining notes are on the crystal's structure and ground state.", "r²SCAN puts Cu's and Ag's filled d levels too high, so such a compound's gap is typically 0.6 to 1.1 eV too narrow, and can close."], "caution": "Some of these results are doubtful; see the notes after them.", "structure": {"cell": {"a": 5.391, "c": 10.228}, "sites": [["Cu", "4d", 0, 0.5, 0.25], ["Mg", "2a", 0, 0, 0], ["Si", "2b", 0, 0, 0.5], ["S", "8i", 0.2249, 0.2249, 0.3742]], "relaxed_in": "r²SCAN", "starting_structure": "a calculated one from the Open Quantum Materials Database"}, "values": {"host_band_gap_eV": 2.98, "stable_charges": [2, 1, 0, -1, -2], "transition_levels": [{"charges": "+2/+1", "above_valence_band_eV": 0.97, "below_conduction_band_eV": 2.01}, {"charges": "+1/0", "above_valence_band_eV": 1.16, "below_conduction_band_eV": 1.81}, {"charges": "0/-1", "above_valence_band_eV": 2.34, "below_conduction_band_eV": 0.64}, {"charges": "-1/-2", "above_valence_band_eV": 2.6, "below_conduction_band_eV": 0.38}], "formation_energy_with_fermi_level_at_valence_band_top_eV": {"+2": 0.49, "+1": 1.46, "0": 2.62, "-1": 4.96, "-2": 7.55}, "formation_energy_with_fermi_level_in_mid_gap_eV": 2.62, "growth_for_these_energies": {"favours_the_defect": "most", "chemical_potentials_from_elements_at_0_K_eV": {"Si": -0.8, "Mg": -2.5}, "in_equilibrium_with": ["elemental Cu", "solid Cu₃SiS₄ from Alexandria", "solid Mg₂SiS₄ from the Materials Project", "solid Cu₅Si₂S₇ (structure by analogy)"]}, "opposite_growth": {"chemical_potentials_from_elements_at_0_K_eV": {"Si": -0.88, "Mg": -2.5}, "in_equilibrium_with": ["elemental Cu", "solid Cu₃SiS₄ from Alexandria", "solid Mg₂SiS₄ from the Materials Project", "solid MgS from the Materials Project"], "adds_to_formation_energy_eV": 0.08}, "unpaired_electrons": {"+2": 0, "+1": 1, "0": 0, "-1": 1, "-2": 0}, "capture_of_a_carrier": {"charge_before": 1, "captures": "electron", "zero_phonon_line_eV": 1.81, "relaxation_energy_eV": 0.6, "mean_phonon_energy_meV": 35, "huang_rhys_factor": 17.2, "classical_barrier_to_nonradiative_capture_eV": 0.61, "emission_peak_if_radiative_eV": 1.21, "emission_width_at_300_K_eV": 0.45}}, "ground_state": {"method": "r²SCAN", "program": "our DFT code", "energy_above_hull_meV_per_atom": 3, "magnetic_order": "none"}, "notes_on_the_results": {"notes": ["Charges from +2 to −2 were calculated, in a supercell of 48 atoms whose images lie 9.9 Å apart. There, at one mean-value k-point, away from Γ, VASP relaxed 17 defect structures with PBEsol, and then, with r²SCAN, the best at each charge that the defect held. A relaxation stops, often at its first step in the second functional, once it is predicted to gain under 4 meV more in the first or 8 meV in the second, and that gain is counted. One that runs out of steps may have up to 50 meV left. The size correction (after Kumagai and Oba) uses a static permittivity of 8.2.", "Aligned by the mean electrostatic potential, HSE06's valence-band top lies 0.78 eV below r²SCAN's, and its conduction-band bottom 0.07 eV above r²SCAN's, whose gap is 2.13 eV with the supercell's settings. Unless it is said below, a deep level stays put while those edges move, so its depth changes by that edge's shift.", "At a charge of +2, it has 4 S at 2.23 Å, where Mg had 4 S at 2.46 Å. At a charge of +1, with one unpaired electron and 61% of the atoms' spin on one Si and two S, it has 4 S at 2.33 Å, where Mg had 4 S at 2.46 Å, and lies 0.3 Å off the site. At a charge of 0, it has 4 S at 2.42 to 2.54 Å, where Mg had 4 S at 2.46 Å, and lies 0.6 Å off the site. At a charge of −1, with one unpaired electron and 37% of the atoms' spin on one Si, it has 3 S at 2.33 to 2.84 Å and 2 Cu at 2.38 to 2.50 Å, where Mg had 4 S at 2.46 Å (of which 1 S is now 3.10 Å away), and lies 0.7 Å off the site, and 2 Cu atoms have moved 0.7 to 0.9 Å towards the defect's site. At a charge of −2, it has 2 S at 2.31 to 2.65 Å and 2 Cu at 2.36 to 2.44 Å, where Mg had 4 S at 2.46 Å (of which 2 S are now 2.85 to 3.13 Å away), and lies 0.7 Å off the site, and 2 Cu atoms have moved 1.0 Å towards the defect's site.", "These energies put the crystal 3 meV per atom above its competing phases of other formulas, which is within the functional's error, so it is taken as level with them, which narrows the chemical potentials' range or fixes them.", "At a charge of +1 the defect can capture an electron from the conduction-band bottom, which frees 1.81 eV. The atoms then move, by 3.0 amu^½ Å in mass-weighted distance, and give 0.60 eV to phonons, so the emission peaks at 1.21 eV. Of that relaxation, 0.08 eV is the correction for the cell's size, mostly for the ions' polarisation beyond it. The motion and its forces are only those within the cell. By the forces that set off that motion, the phonons' mean energy is 35 meV, and so the Huang–Rhys factor is 17. That makes the band 0.34 eV wide at half its height in the cold, and 0.45 eV at 300 K. The two states' parabolas cross 0.61 eV up, which is the classical barrier to capture without light. Any error in HSE06's gap passes into these energies. Stiff modes rule the phonons' mean energy, so the Huang–Rhys factor is a lower bound. In our tests in GaN, this method's emission peaks were 0.15 to 0.9 eV too low.", "The charge +1 is stable by only 0.10 eV, which is within this method's error, so it may not be stable at all. Only the nearest neighbours are listed, so longer bonds may be left out. HSE06 often makes so wide a gap too narrow, by a few tenths of an eV or, in the widest, by over 2 eV, so levels may lie further from one edge or both than is given, and one just inside the true gap may be missed. The edges' error also passes into the formation energies of charged states, and of those with a shallow or localised carrier."], "on_the_method": {"known_error": "This sort of defect wasn't checked systematically, but donors' levels deeper than 0.1 eV were 0.4 eV from measured ones on average, and anion vacancies' 0.6 eV; formation energies were 0.5 eV off for Schottky and Frenkel pairs, nearly all in halides, and a like calculation of neutral oxygen vacancies was 0.8 eV off."}}, "run_times": {"this_property": ["Our DFT code, r²SCAN single point (8 atoms, 75 k-points): 7 s on 4 vCPUs (Intel Xeon).", "Our DFT code, HSE06 single point with band energies (8 atoms, 75 k-points, bands at 4 k-points): 22 s on 16 vCPUs (Intel Xeon).", "Our DFT code, r²SCAN single point with band energies (8 atoms, 147 k-points, bands at 4 k-points): 7 s on 4 vCPUs (Intel Xeon).", "Our DFT code, r²SCAN DFPT Γ-point phonons, permittivity and Born charges with their ground state (8 atoms, 5×5×5 k-mesh, further k-points of its own for the field's response): 21 s on 16 vCPUs (AMD EPYC).", "pydefect, finite-size charge corrections, 18 runs: 2 to 3 s each on 4 vCPUs (AMD EPYC), summing to 43 s.", "Its runs, timed or not, include those on the perfect crystal, and any on an element, but not those behind its hull of competing phases."]}}